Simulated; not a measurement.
{"formula": "Na2TbWO4(PO4)", "space_group": "Ibca", "property": "band gap", "method": {"name": "HSE06, without phonons or spin–orbit coupling, but for the values that name the coupling", "program": "our DFT code"}, "notes": ["Real 4f levels can lie within the gap, and absorb light below it.", "Coordinates of k are in the reciprocal axes of the conventional cell.", "The remaining notes are on the crystal's structure and ground state.", "Tb is calculated as trivalent, with its 4f electrons held in the core, so their moment and levels are left out. Its PAW file is pslibrary's, regenerated with an added f projector that was set by agreement with VASP.", "The ground state's values with spin–orbit coupling are our DFT code's without it, plus the changes that VASP finds in r²SCAN, since our DFT code can't add it with our PAW files that hold 4f electrons in the core."], "structure": {"cell": {"a": 6.922, "b": 12.136, "c": 17.951}, "sites": [["Na", "16f", 0.0074, 0.0491, 0.1545], ["Tb", "8d", 0.25, 0.3213, 0], ["W", "8e", 0, 0.25, 0.3207], ["P", "8d", 0.25, 0.0686, 0], ["O", "16f", 0.0386, 0.1297, 0.767], ["O", "16f", 0.0756, 0.1473, 0.0073], ["O", "16f", 0.2085, 0.2272, 0.3777], ["O", "16f", 0.2388, 0.0068, 0.5686]], "relaxed_in": "r²SCAN", "starting_structure": "a calculated one from the Materials Project"}, "values": {"band_gap_eV": 6.45, "gap_type": "indirect, but nearly direct", "valence_top_at": "zone-boundary point k = (0, 0, 1)", "conduction_bottom_at": "Γ", "least_direct_gap_eV": 6.48, "least_direct_gap_at": "Γ", "band_gap_with_spin_orbit_eV": 6.41, "least_direct_gap_with_spin_orbit_eV": 6.43}, "ground_state": {"method": "r²SCAN", "program": "our DFT code", "energy_above_hull_meV_per_atom": 25, "band_gap_eV": 5.37, "band_gap_with_spin_orbit_eV": 5.33, "magnetic_order_without_4f_moments": "none"}, "notes_on_the_results": {"notes": ["The gap with spin–orbit coupling is HSE06's, less the 0.04 eV that the coupling takes from the gap in VASP's r²SCAN on this structure. That is only an estimate. The least direct gap with it is estimated in the same way. The coupling can't be added in our DFT code, since our PAW files with 4f electrons in the core are only scalar-relativistic.", "The remaining notes are on the crystal's structure and ground state.", "Tb's filled 4f level can really lie above the anions' bands, and narrow the gap greatly. Tb₂O₃'s measured optical gap is 3.8 eV (quoted by Gillen et al., arXiv:1208.0503), while in our test HSE06 gave 5.1 with Tb's 4f shell frozen."], "on_the_method": {"known_error": "In our tests on 35 oxides of early transition metals to which it gave over 4 eV, HSE06's gap was always wider than the measured one, mostly an edge of absorption, by 1.0 eV on average."}}, "run_times": {"this_property": ["Our DFT code, HSE06 single point with band energies (52 atoms, 16 k-points, bands at 3 k-points): 4.6 min on 32 vCPUs (AMD EPYC)."]}}